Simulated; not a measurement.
{"formula": "Sr0.238Ba0.762TiO3", "space_group": "Pm-3m", "property": "random alloy", "of": {"alloy": "Sr1-xBaxTiO3", "x": 0.762}, "method": {"name": "r²SCAN on a special quasirandom cell of 105 atoms, at 0 K and without the entropy of mixing; the gap is HSE06's without spin–orbit coupling, self-consistent on one k-point, plus what a dense mesh adds in the end members, and with degenerate band edges averaged", "program": "The DFT code, and icet 4.0 for the arrangement", "known_error": "We have no test on such alloys, and in our tests on seven alloys with a gap and no moments, whose interaction parameters were between 0 and 0.25 eV, those lay 0.03 eV from measured or fitted values on average, usually above."}, "notes": ["In our tests two codes' mixing energies differed by up to 1.3 meV per atom, which here would be 0.04 eV in the interaction parameter.", "The distances are means over each shared site's 12 nearest atoms in the structure that is given, and leave out any bond that the cell has formed since.", "Our list of phases has no other structure of this formula, so none was compared."], "caution": "Some of these results are doubtful; see the notes after them.", "structure": {"cell": {"a": 3.996}, "sites": [[{"Sr": 0.238, "Ba": 0.762}, "1a", 0, 0, 0], ["Ti", "1b", 0.5, 0.5, 0.5], ["O", "3c", 0, 0.5, 0.5]], "relaxed_in": "r²SCAN", "starting_structure": "one between the relaxed SrTiO3 and BaTiO3, both begun in the structure of SrTiO3, which is a measured one from the Crystallography Open Database"}, "values": {"band_gap_eV": null, "end_members_gaps_in_this_structure_eV": {"SrTiO3": 3.34, "BaTiO3": 3.22}, "mixing_energy_meV_per_atom": -2.8, "interaction_parameter_eV_per_shared_site": -0.077, "formation_energy_eV_per_atom": -3.415, "density_g_per_cm3": 5.76, "volume_Å3_per_atom": 12.76, "volume_above_vegards_law_percent": 1.7, "mean_lengths_of_the_given_structures_bonds_Å": {"Sr–O": 2.8, "Ba–O": 2.84}}, "ground_state": {"method": "r²SCAN", "program": "dft", "energy_above_hull_meV_per_atom": 4}, "notes_on_the_results": {"notes": ["The cell didn't keep the structure that is given, since the atoms of one kind of site moved 0.12 Å together, so its values are those of a distorted form.", "Its gap in HSE06 has no value. Taken as they stand, this cell's levels give 3.90 eV, but that is 0.7 eV above the line between the end members' gaps, which may come from a distortion that they weren't free to make, or from so small a cell's lack of the clusters that would narrow it.", "By a learned potential, BaTiO3 would distort in this structure and gain 8 meV per atom. Its energy and volume leave that out, while the alloy's cell was free to distort, so the mixing energy may be too low, and the departure from Vegard's law may be the distortion's.", "Among measured and predicted phases the hull is of BaTiO3 (R3m) and SrTiO3 (I4/mcm), and lies 7 meV per atom below the end members in this structure, from which the mixing energy is taken.", "The structure is the supercell's average, in SrTiO3's symmetry, and the atoms lie up to 0.15 Å from its sites. A learned potential took the relaxation's first steps, and DFT finished it.", "The formation energy is relative to bcc Ba, fcc Sr (ferromagnetic in r²SCAN, unlike the real metal; the moments lower it by about 8 meV per atom), ω-Ti (lower in r²SCAN than its usual form) and O₂ molecules."]}, "run_times": {"this_property": ["r²SCAN single point, 6 runs (5 atoms): from 2 s (686 k-points) to 12 s (128 k-points, spin-polarised) on 4 vCPUs (Intel Xeon), summing to 33 s.", "r²SCAN relaxation, 2 runs (5 atoms, 128 k-points, 3 steps): 3 to 11 s each on 4 vCPUs (Intel Xeon).", "r²SCAN relaxation (105 atoms, 2×2×2 k-mesh, 6 steps): 8.7 min on 16 vCPUs (AMD EPYC).", "r²SCAN single point with band energies, 6 runs (5 atoms): from 2 s to 7 s (both of those: 128 k-points, bands at 44 k-points) on 4 vCPUs (Intel Xeon), summing to 20 s.", "r²SCAN single point with band energies (105 atoms, 1 k-point, bands at 2 k-points): 70 s on 16 vCPUs (Intel Xeon).", "The learned potential PET-MAD, first guess at the structure, which DFT may not use (5 atoms): 12 s on 4 vCPUs (AMD EPYC).", "The learned potential PET-MAD, relaxations of the shaken end members, with the choice of their supercell (105 atoms): 7.1 min on 4 vCPUs (AMD EPYC).", "HSE06 single point with band energies, 4 runs (5 atoms, bands at 2 k-points): from 5 s (128 k-points) to 10 s (21 k-points) on 16 vCPUs (Intel Xeon), summing to 29 s.", "icet and the learned potential PET-MAD, search for a special quasirandom structure, and its relaxation to start DFT from (105 atoms): 86 s on 4 vCPUs (Intel Xeon).", "r²SCAN+SOC single point with band energies, 2 runs (5 atoms, 21 k-points, bands at 2 k-points): 7 to 8 s each on 4 vCPUs (Intel Xeon).", "HSE06 single point with unfolded bands (105 atoms, 1 k-point, bands at 2 k-points): 15 min on 16 vCPUs (Intel Xeon).", "Together these used 7.5 vCPU-hours.", "Its runs, timed or not, include those on its pure end members."]}}